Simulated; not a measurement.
{"formula": "TiAs", "space_group": "P6_3/mmc", "property": "Raman spectrum", "method": {"name": "harmonic modes at Γ, from force constants by perturbation theory in r²SCAN", "program": "The DFT code, with our own scripts for the modes and their symmetries", "known_error": "In our tests on 8 metals, half of 23 measured Raman lines were met within 2.1%, but three were 13 to 15% off."}, "notes": ["The lines' areas aren't calculated.", "The k-points can move a metal's low modes far: in our tests a denser mesh raised one by half in one metal, and made a large imaginary one real in another."], "caution": "Some of these results are doubtful; see the notes after them.", "structure": {"cell": {"a": 3.672, "c": 6.039}, "sites": [["Ti", "2a", 0, 0, 0], ["As", "2c", "1/3", "2/3", 0.25]], "relaxed_in": "r²SCAN", "starting_structure": "a calculated one from the Materials Project"}, "values": {"lines_allowed_by_symmetry": 1, "strongest_line_cm-1": 191, "strongest_line_percent_of_area": null, "strongest_line_efficiency_1e-9_per_cm_per_sr": null, "total_efficiency_1e-9_per_cm_per_sr": null, "lines": [{"frequency_cm-1": 191, "symmetry": "E2g", "kinetic_energy_and_motion": "As 100%"}], "optical_modes_by_where_symmetry_allows_them": {"Raman": "E2g", "infrared": "A2u + E1u", "neither Raman nor infrared": "B1g + B2u + E2u"}}, "ground_state": {"method": "r²SCAN", "program": "dft", "energy_above_hull_meV_per_atom": 7, "magnetic_order": "none"}, "notes_on_the_results": {"notes": ["In r²SCAN the crystal has no gap, so any laser would be in resonance.", "A separate calculation of its harmonic spectrum, by frozen waves, found no imaginary mode at its own wavevectors.", "The remaining notes are on the crystal's structure and ground state.", "The crystal lies 7 meV per atom above another structure of this formula, one from the Materials Project in space group P6_3/mmc too but with its atoms arranged differently."]}, "run_times": {"this_property": ["r²SCAN DFPT Γ-point phonons with their ground state (4 atoms, 3,564 k-points): 2.8 min on 16 vCPUs (Intel Xeon)."]}}